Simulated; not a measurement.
{"formula": "BiInO3", "space_group": "Pnma", "property": "surface energy and band edges", "of": {"face": "(1 0 0)", "termination": "2 O, with BiO at 0.85 Å beneath it as cut"}, "method": {"name": "r²SCAN on a slab, with HSE06 for the band edges that are marked so", "program": "dft", "known_error": "In our tests on ten faces, ionisation energies were on average 0.4 eV off in HSE06 and 0.8 in r²SCAN, and up to 1.1 and 1.7 too low (MgO), and seven faces' affinities 0.3 and 0.4 eV off on average, and up to 0.9 and 1.2; the surface energy is untested."}, "notes": ["The band edges are the crystal's own, and leave out the face's states in the gap.", "The slab is bare and stoichiometric. A learned potential (PET-OMat) chose its cut and starting positions, from which r²SCAN relaxed it, with its middle held. A reconstruction may have been missed.", "The remaining notes are on the crystal's structure and ground state.", "A real form can lie above another if it is made at high pressure or temperature. DFT can also misrank two forms, as r²SCAN puts rutile above anatase, and hcp Co above bcc.", "With spin–orbit coupling a gap in r²SCAN is usually too narrow, so it needn't be nearer the real one than the gap without."], "values": {"surface_energy_J_per_m2": 0.86, "ionisation_energy_eV": 6.14, "electron_affinity_eV": 3.13, "ionisation_energy_hse06_eV": 6.56, "electron_affinity_hse06_eV": 2.88, "gap_at_face_eV": 2.49, "filled_surface_states_above_valence_top_eV": 0.18, "empty_surface_states_below_conduction_bottom_eV": 0.33, "tensile_surface_stress_averaged_over_directions_N_per_m": 1.9, "outer_atoms_move_out_from_slab_middle_A": {"O": -0.18}}, "structure": {"cell": {"a": 6.039, "b": 8.125, "c": 5.6}, "sites": [["Bi", "4c", 0.0409, 0.25, 0.4882], ["In", "4a", 0, 0, 0], ["O", "4c", 0.4548, 0.25, 0.6327], ["O", "8d", 0.1841, 0.5575, 0.67]], "relaxed_in": "r²SCAN", "starting_structure": "a calculated one from the Materials Project", "slab": {"atoms": 60, "thickness_A": 18.1, "surface_cell": {"a": 5.6, "b": 8.12, "gamma": 90.0}}}, "ground_state": {"method": "r²SCAN", "program": "dft", "energy_above_hull_meV_per_atom": 36, "magnetic_order": "none"}, "notes_on_the_results": {"notes": ["The cut breaks 8.8 In–O (2.18 Å) and 4.4 Bi–O (2.63 Å) bonds per nm², besides 8.8 Bi–O (2.89 Å) contacts, for the two new faces together.", "The values leave out spin–orbit coupling, which takes the crystal's gap from 3.00 to 2.72 eV, and can move both band edges.", "The remaining notes are on the crystal's structure and ground state.", "Another structure of this formula, one from the Materials Project in space group Pna2_1, lies 8 meV per atom below the crystal.", "Without spin–orbit coupling, a wide gap in r²SCAN of an oxide of Bi is typically within about 10% of the measured edge of absorption."]}, "run_times": {"this_property": ["The learned potential PET-OMat, first guess at the structure, which DFT may not use (20 atoms): 9 s on 4 vCPUs (Intel Xeon).", "The learned potential PET-OMat, screening and relaxations of candidate slabs, 3 runs (at most 128 atoms): from 2.2 min (1 face) to 14 min (14 faces) on 16 vCPUs, summing to 19 min.", "r²SCAN relaxation in a fixed cell, 6 runs (cell with vacuum): from 1.8 min (40 atoms, 6 k-points, 7 steps) to 17 min (120 atoms, 3 k-points, 10 steps) on 16 vCPUs (AMD EPYC), summing to 36 min.", "r²SCAN single point, 5 runs: from 11 s (20 atoms, 48 k-points) to 92 s (40 atoms, 12 k-points, cell with vacuum) on 4 vCPUs (AMD EPYC), summing to 3.5 min.", "r²SCAN single point, 7 runs: from 20 s (40 atoms, 40 k-points) to 4.7 min (120 atoms, 8 k-points, cell with vacuum) on 16 vCPUs (AMD EPYC), summing to 10 min.", "r²SCAN single point with band energies, 3 runs (cell with vacuum): from 3.1 min (60 atoms, 16 k-points, bands at 22 k-points) to 28 min (120 atoms, 8 k-points, bands at 17 k-points) on 16 vCPUs (AMD EPYC), summing to 35 min.", "r²SCAN single point with band energies, 2 runs (20 atoms, bands at 1 k-point): 9 s (24 k-points) and 11 s (36 k-points) on 4 vCPUs (AMD EPYC).", "HSE06 single point with band energies (20 atoms, 24 k-points, bands at 5 k-points): 98 s on 16 vCPUs (Intel Xeon).", "HSE06 single point, 3 runs (cell with vacuum): from 4.4 min (40 atoms, 6 k-points) to 17 min (80 atoms, 2 k-points) on 16 vCPUs (AMD EPYC), summing to 27 min.", "Together these used 34 vCPU-hours.", "These runs were for 3 cuts of its faces together."]}}